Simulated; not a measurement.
{"title": "The residual resistivity of amorphous OsAl", "composition, at.%": {"Os": 50.0, "Al": 50.0}, "the perfect crystal": "OsAl (CsCl type), Pm-3m (221)", "series": ["The residual resistivity of amorphous Os–Al", "The residual resistivity of OsAl (CsCl type) as it loses its order", "The residual resistivity of amorphous aluminides"], "method": "The Kubo–Greenwood formula, summed by our own script on the levels and velocities of plane-wave PAW DFT in VASP 6.6.1, in r²SCAN, PBEsol and LDA, all on structures that PBEsol relaxed at 400 eV on 2×2×2 k-points. Each method has one self-consistent run on each cell, on 8 other inequivalent k-points, at 400 eV, with a Gaussian smearing of 0.1 eV and the PBE PAW datasets Al and Os. The runs have no spin, and no moments were tried. A periodic cell conducts perfectly by itself, so each one's conductivity, as a mean over directions, was summed with an added scattering rate η of 0.1 to 0.5 eV (a Lorentzian's half width), and fitted to 1/(ρ + aη) + cη. The result is the cells' mean ρ, and the extrapolation is our own. The atoms are at rest, so it leaves out phonons, as well as grain boundaries, surfaces, spin–orbit coupling and localisation beyond the cell.", "structures found by": "Three glasses of 140 atoms in a cube were quenched on the learned potential PET-MAD-XS, which has no spin, with every mass set to 40 u. Each random packing was held at 4200 K for 4 ps, cooled to 1260 K at a fixed volume, in 5 or 20 ps, and then further at zero pressure. The learned potential PET-MAD relaxed its atoms, and PBEsol then relaxed those and its volume. That is a far faster quench than any real one, and a deposited film may be less dense, differently ordered, partly crystalline or of several phases.", "our tests": "We haven't tested the size of the glass's cell, or the speed of its quench.", "lab check": "This method missed its lab check on glasses. r²SCAN (or PBEsol, for one with moments) was off by a factor of 1.5 on average, where our limit for passing is 1.35, against the measured resistivities of 14 amorphous alloys of transition metals with Si, Al or N. It was too low for 12 of them, and sevenfold too low for the richest in Si. It also put two of Ti with Si in the wrong order, among three pairs that differ only in composition. All were of two elements, only one had N, and none had Cu, Ru, Rh, Ir, B, C, O or two transition metals.", "results": {"r²SCAN": {"the residual resistivity, in µΩ·cm": 237, "the same from each cell alone, µΩ·cm": [234, 234, 244], "the same from η of 0.2 to 0.6 eV, µΩ·cm": 238, "states at the Fermi level, per eV and atom": 0.53, "the perfect crystal's states there": 0.61, "energy over the perfect crystal, eV per atom": 0.332}, "PBEsol": {"the residual resistivity, in µΩ·cm": 223, "the same from each cell alone, µΩ·cm": [222, 222, 227], "the same from η of 0.2 to 0.6 eV, µΩ·cm": 223, "states at the Fermi level, per eV and atom": 0.58, "the perfect crystal's states there": 0.64, "energy over the perfect crystal, eV per atom": 0.302}, "LDA": {"the residual resistivity, in µΩ·cm": 221, "the same from each cell alone, µΩ·cm": [219, 219, 224], "the same from η of 0.2 to 0.6 eV, µΩ·cm": 221, "states at the Fermi level, per eV and atom": 0.58, "the perfect crystal's states there": 0.63, "energy over the perfect crystal, eV per atom": 0.309}}, "the methods' range, as % of their mean": 7, "each element's rough share of the states at the Fermi level within the atoms' spheres, in r²SCAN, %": {"Os": 96, "Al": 4}, "the relaxed cells, in PBEsol": {"density, g/cm³": 12.4, "the perfect crystal's density, g/cm³": 13.4, "swelling over the perfect crystal with as many atoms, % by volume (unsure by 0.5 points or more)": 8.7, "shortest and typical distance from an atom of the first element to the nearest of the second, Å": {"Al–Al": [2.46, 2.64], "Al–Os": [2.37, 2.51], "Os–Os": [2.36, 2.59]}}, "the first cell": {"vectors, Å": [[12.724, 0.0, 0.0], [0.0, 12.724, 0.0], [0.0, 0.0, 12.724]], "atoms, Å": [["Al", 8.99, 5.16, 3.05], ["Al", 9.87, 11.1, 5.77], ["Al", 7.28, 11.46, 5.99], ["Al", 6.83, 2.75, 5.53], ["Al", 0.97, 11.21, 6.99], ["Al", 4.94, 6.59, 3.34], ["Al", 4.0, 8.82, 4.98], ["Al", 1.73, 3.34, 12.3], ["Al", 11.89, 10.56, 10.65], ["Al", 4.2, 6.39, 11.48], ["Al", 0.68, 7.64, 5.37], ["Al", 4.44, 5.16, 9.13], ["Al", 3.19, 12.06, 4.33], ["Al", 0.8, 5.74, 3.37], ["Al", 2.42, 1.22, 2.86], ["Al", 7.48, 6.7, 1.27], ["Al", 2.78, 4.25, 3.94], ["Al", 11.09, 3.43, 2.85], ["Al", 4.42, 9.22, 8.61], ["Al", 4.81, 2.26, 7.86], ["Al", 9.14, 10.43, 10.13], ["Al", 9.93, 1.21, 7.46], ["Al", 3.91, 10.95, 6.56], ["Al", 9.18, 8.26, 12.11], ["Al", 3.65, 2.95, 10.52], ["Al", 5.04, 10.03, 0.33], ["Al", 6.47, 1.9, 1.63], ["Al", 8.21, 7.94, 9.68], ["Al", 6.48, 11.21, 2.07], ["Al", 10.59, 8.29, 1.58], ["Al", 9.9, 0.33, 3.25], ["Al", 11.3, 5.55, 5.07], ["Al", 4.67, 2.27, 4.17], ["Al", 10.11, 5.12, 0.67], ["Al", 12.56, 0.94, 7.67], ["Al", 10.88, 10.63, 8.13], ["Al", 11.24, 1.3, 5.22], ["Al", 7.81, 5.5, 9.07], ["Al", 6.6, 3.14, 9.73], ["Al", 3.11, 0.39, 8.86], ["Al", 6.95, 8.83, 5.23], ["Al", 1.91, 6.51, 7.5], ["Al", 12.65, 4.93, 0.96], ["Al", 7.11, 0.4, 3.65], ["Al", 10.3, 8.78, 4.27], ["Al", 0.45, 2.88, 4.58], ["Al", 9.67, 3.47, 11.36], ["Al", 1.62, 6.28, 12.05], ["Al", 5.74, 12.11, 8.27], ["Al", 12.31, 11.38, 4.36], ["Al", 0.05, 8.77, 8.44], ["Al", 2.6, 7.47, 9.66], ["Al", 7.21, 12.33, 10.39], ["Al", 10.48, 5.4, 9.38], ["Al", 7.35, 5.72, 5.16], ["Al", 5.02, 6.8, 6.83], ["Al", 4.21, 11.52, 10.93], ["Al", 11.55, 12.52, 0.91], ["Al", 1.38, 11.26, 11.87], ["Al", 3.87, 1.49, 0.38], ["Al", 9.42, 3.39, 5.43], ["Al", 6.58, 5.41, 11.44], ["Al", 3.44, 4.34, 6.69], ["Al", 9.98, 8.19, 7.35], ["Al", 0.33, 4.48, 8.37], ["Al", 12.46, 1.3, 11.19], ["Al", 6.42, 4.24, 2.81], ["Al", 7.51, 9.63, 7.79], ["Al", 2.3, 9.23, 0.59], ["Al", 9.79, 0.21, 11.71], ["Os", 10.74, 8.37, 10.06], ["Os", 9.46, 1.94, 1.09], ["Os", 5.56, 3.15, 12.23], ["Os", 2.69, 5.6, 1.53], ["Os", 10.94, 12.72, 9.5], ["Os", 6.45, 9.84, 9.97], ["Os", 2.01, 10.09, 9.4], ["Os", 5.46, 10.76, 4.45], ["Os", 4.25, 7.76, 1.12], ["Os", 0.85, 12.2, 9.52], ["Os", 12.42, 0.97, 2.99], ["Os", 12.46, 9.83, 0.53], ["Os", 11.88, 9.52, 6.13], ["Os", 8.83, 1.57, 9.75], ["Os", 3.82, 8.92, 11.19], ["Os", 0.81, 8.6, 11.22], ["Os", 1.6, 2.6, 6.98], ["Os", 11.74, 2.56, 0.53], ["Os", 8.48, 11.89, 8.14], ["Os", 7.66, 1.75, 11.92], ["Os", 8.66, 12.22, 1.19], ["Os", 2.34, 0.85, 11.21], ["Os", 1.23, 2.43, 9.39], ["Os", 7.17, 1.53, 7.72], ["Os", 5.51, 0.48, 5.71], ["Os", 5.19, 1.05, 10.22], ["Os", 8.42, 2.73, 3.25], ["Os", 10.65, 10.73, 2.42], ["Os", 7.56, 7.27, 7.15], ["Os", 5.25, 5.46, 0.85], ["Os", 11.51, 3.36, 6.75], ["Os", 11.21, 6.23, 2.69], ["Os", 8.34, 10.73, 3.77], ["Os", 4.78, 0.26, 2.65], ["Os", 10.11, 10.57, 12.5], ["Os", 6.08, 8.84, 2.71], ["Os", 2.4, 7.94, 3.0], ["Os", 6.48, 8.1, 12.05], ["Os", 12.63, 8.96, 3.21], ["Os", 11.21, 2.7, 9.3], ["Os", 11.89, 6.56, 7.47], ["Os", 8.28, 7.5, 3.58], ["Os", 4.11, 3.37, 1.92], ["Os", 8.94, 6.0, 11.28], ["Os", 5.96, 12.64, 0.02], ["Os", 2.37, 8.99, 7.1], ["Os", 6.16, 4.46, 7.5], ["Os", 1.76, 10.08, 4.65], ["Os", 1.2, 3.2, 2.14], ["Os", 8.37, 9.38, 1.52], ["Os", 12.28, 4.18, 11.08], ["Os", 11.58, 6.78, 12.11], ["Os", 3.3, 0.74, 6.5], ["Os", 0.09, 6.5, 9.85], ["Os", 7.88, 4.04, 0.66], ["Os", 1.1, 0.53, 5.34], ["Os", 1.13, 0.85, 0.7], ["Os", 8.98, 3.53, 8.05], ["Os", 5.79, 7.2, 9.41], ["Os", 1.04, 11.27, 2.08], ["Os", 0.95, 4.93, 5.86], ["Os", 3.08, 6.53, 5.18], ["Os", 7.38, 10.6, 12.21], ["Os", 9.44, 5.62, 6.81], ["Os", 3.26, 11.81, 0.66], ["Os", 2.19, 4.93, 10.08], ["Os", 3.68, 10.16, 2.61], ["Os", 0.47, 7.45, 1.24], ["Os", 8.69, 0.71, 5.47], ["Os", 5.13, 4.62, 4.87]]}, "notes_on_the_results": {"doubts": ["A glass began to crystallise in its first quench, and was cooled again faster."]}, "run_times": ["melting and quenching, on the learned potential PET-MAD-XS, 3 runs (140 atoms): 990 to 2,552 s each on 4 vCPUs (AMD EPYC).", "relaxations with the learned potential PET-MAD, and not DFT, 4 runs (140 to 212 atoms): 28 to 104 s each on 4 vCPUs (AMD EPYC).", "PBEsol relaxation, in VASP, 7 runs (140 to 212 atoms): 763 to 2,286 s each on 32 vCPUs (AMD EPYC, Intel Xeon).", "r²SCAN single point with optical matrix elements, in VASP, 6 runs (140 to 212 atoms): 1,186 to 3,567 s each on 32 vCPUs (AMD EPYC, Intel Xeon).", "PBEsol single point with optical matrix elements, in VASP, 6 runs (140 to 212 atoms): 531 to 2,284 s each on 32 vCPUs (AMD EPYC, Intel Xeon).", "LDA single point with optical matrix elements, in VASP, 6 runs (140 to 212 atoms): 500 to 1,919 s each on 32 vCPUs (AMD EPYC, Intel Xeon)."]}